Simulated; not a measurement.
{"fragment": "Cl", "formula": "Cl", "covered_by": "Si*, 14 in the cell, or 13.4 a nm²", "face": "δ-Ni₂Si(100)", "about": "Part of a network of reactions for the thermal atomic layer deposition of Ni2Si on itself. The slab was cut from the crystal at rev-vdW-DF2's lattice (a = 5.016, b = 3.715, c = 7.040 Å), and is 6.9 Å thick, with its lowest 44% of atoms held and Ni outermost. In rev-vdW-DF2 it had the lowest surface energy, by only 1 to 3%, of 57 endings of 9 low-index faces that aren't polar, each in its smallest cell, at chemical potentials midway between those of the film's equilibria with its two neighbouring solids. In rev-vdW-DF2's tests of this slab with Cl, CO and an adatom, a finer k-mesh than the energies' moved an energy of adsorption by up to 0.007 eV (0.5%), a wider cell (where the site was the same) by 0.009 eV (0.7%), and more held layers by 0.07 eV (5.0%), where the percentages are of those energies' mean size. The film is taken to be this form of the crystal, though it may grow in another, or be amorphous.", "method": "Plane-wave PAW DFT in our DFT code. rev-vdW-DF2 made the structures and vibrations, from starts that learned potentials proposed, and r²SCAN+rVV10, optB88-vdW and RPBE are single points on those structures. optB88-vdW is close kin to rev-vdW-DF2, so their agreement shows little. RPBE has no dispersion, so it binds large fragments too weakly, to the slab and to each other. A star marks what is adsorbed. Energies are electronic, with no zero-point energy unless they say so. PET-MAD ran with D3 dispersion. The slab is Ni48Si24, with its lowest 32 atoms held, in a cell of 1.05 nm² by 22.5 Å, with a dipole correction. Its k-mesh is 2×2 shifted for structures and 3×3 for energies, which are extrapolated from a Gaussian smearing of 0.2 eV. Each energy had a search for lower electronic states. rev-vdW-DF2's also tested for a magnet, and the other methods have spin only where it found one. In a bond or a structure the slab's atoms are marked (s) and the layer's (l), and z is from the slab's highest atom under the layer alone. Atoms count as bonded within 1.22 times the sum of their covalent radii plus 0.1 Å, and hollows of different stacking aren't told apart. Wavenumbers are with the slab held still, so by the reduced mass the stretch of a bond to one of its atoms is too low, by up to about half where that atom is much the lighter. The layer is held still too, so the stretch of a heavy atom's bond to one of its light atoms can be several times too low. The layer serves as the surface. Its atoms stay near their places in the lowest arrangement found in which all touch the slab, and none of the slab's moves by over about 1.8 Å. Each energy is taken against that layer alone. Whatever the equation names is added to the whole layer. Whether such a layer would form, or last at a process's temperature, isn't tested here.", "the_layer_alone_in_rev-vdW-DF2": {"copies_by_their_bonds": {"Si to 2 Ni": 4, "Si to 3 Ni and 2 Si": 4, "Si to 2 Ni and 1 Si": 2, "Si to 3 Ni and 1 Si": 2, "Si to 1 Ni": 2}, "contacts_of_bonding_length_between_copies": {"Si–Si": 18}}, "known_errors": ["Against 9 binding energies of H, O and small molecules on Ru, Rh and Ir, derived from measurements, the mean absolute error was 0.33 eV (29% of the mean size) in rev-vdW-DF2, 0.49 (43%) in r²SCAN+rVV10, 0.33 (29%) in optB88-vdW and 0.29 (25%) in RPBE. In rev-vdW-DF2, all of them were too strong. RPBE's error is mostly that of NH₃ and two alkanes, which it binds too weakly or not at all. In rev-vdW-DF2, 7 differences between them of over 0.2 eV (0.61 on average) were 25% off, and 100% had the right sign. So rev-vdW-DF2 missed our pass mark (0.2 eV and 25%, with differences under 50% off and 85% right in sign). Trends between faces are barely tested. No measured case had a halogen, a precursor or a large ligand, or was on Mo or a compound.", "That check is of clean faces. Among spectators only two values were checked, water's binding among O on Ru and CO's barrier to burning among O on Rh (with 0.44 of a layer, against the measured 0.5), and the mean absolute error was 0.18 eV (20% of the mean size) in rev-vdW-DF2, 0.33 (37%) in r²SCAN+rVV10, 0.18 (21%) in optB88-vdW and 0.27 (30%) in RPBE. These are too few for a pass.", "A lower arrangement may exist. A fragment that is no step's reactant has seldom had such a start.", "Of 161 random states and tops on covered faces, a search twice as long from another seed found one lower by over 0.1 eV for 29 (18%), by 1.12 eV at most, and only a higher one for 25. It found one for 1 of the 2 that had none.", "In 14 random cases with no spin in the narrower cells, VASP's r²SCAN+rVV10 gave the saddles' heights over their two ends within 0.008 eV of this program's on average (1.0% of their mean size), and 0.04 eV at worst."], "search": "The learned potential PET-MAD relaxed 32 starts. Another learned potential relaxed the lowest again, with more starts. DFT relaxed 2 of the proposed structures.", "reaction": "Cl(g) → Cl*", "its_energy_eV": {"covered": {"rev-vdW-DF2": -3.88, "r²SCAN+rVV10": -4.16, "optB88-vdW": -3.82, "RPBE": -3.53, "range": "0.63 eV, 16% of their mean size (0.34 eV without RPBE)", "signs": "agree"}, "clean": {"rev-vdW-DF2": -3.56, "r²SCAN+rVV10": -3.69, "optB88-vdW": -3.51, "RPBE": -3.08}}, "rise_from_the_clean_face_eV": {"rev-vdW-DF2": -0.32, "r²SCAN+rVV10": -0.48, "optB88-vdW": -0.31, "RPBE": -0.45, "range": "0.17 eV, 44% of their mean size (0.17 eV without RPBE)", "signs": "agree"}, "in_rev-vdW-DF2": {"bonded": "Cl to 1 Si", "bonded_on_the_clean_face": "Cl to 2 Ni", "bonds_to_the_slab_Å": {"Cl1–Si(l)": [2.09]}, "bader_charge_e": -0.75, "work_function_eV": {"the_layer_alone": 4.92, "with_it": 4.92}, "structure_Å": "Cl1 0.00 0.00 3.36; Si(l) 0.43 -0.82 1.48"}, "notes_on_the_results": {"doubts": ["Cl* moves an atom of the slab or the layer by 0.79 Å, so it doesn't simply lie on the face as that was cut."]}, "run_times": ["a search for a fragment's layers with the learned potential PET-MAD (97 atoms): 3,870 s on 16 vCPUs (AMD EPYC).", "anneals by molecular dynamics, and relaxations with a learned potential, and not DFT (86 atoms): 100 s on one shared H100.", "relaxations with a learned potential, and not DFT, 2 runs (86 to 87 atoms): 1 to 5 s each on one shared H100.", "rev-vdW-DF2 relaxation of a slab in our DFT code, 7 runs (86 to 87 atoms): 51 to 186 s each on 16 vCPUs (AMD EPYC, Intel Xeon).", "rev-vdW-DF2 single point on a slab in our DFT code, with a search for lower electronic states, 3 runs (86 to 87 atoms): 22 to 454 s each on 16 vCPUs (AMD EPYC, Intel Xeon).", "a search for a fragment's poses with the learned potential PET-MAD (87 atoms): 90 s on 16 vCPUs (AMD EPYC).", "r²SCAN+rVV10 single point on a slab in our DFT code, with a search for lower electronic states, 2 runs (86 to 87 atoms): 149 to 255 s each on 16 vCPUs (AMD EPYC, Intel Xeon).", "optB88-vdW single point on a slab in our DFT code, with a search for lower electronic states, 2 runs (86 to 87 atoms): 45 to 114 s each on 16 vCPUs (AMD EPYC, Intel Xeon).", "RPBE single point on a slab in our DFT code, with a search for lower electronic states, 2 runs (86 to 87 atoms): 43 to 50 s each on 16 vCPUs (AMD EPYC).", "rev-vdW-DF2 force constants of an adsorbate by finite differences in our DFT code (87 atoms): 94 s on 16 vCPUs (AMD EPYC)."]}